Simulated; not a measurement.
{"material": "amorphous HfO₂", "defect": "Mn in place of Hf", "method": "These results are calculated by density functional theory, in the hybrid HSE06 unless a key names another functional. The film is modelled by 6 periodic cells, with no surface, which were chosen from 12 for a low energy and a wide gap. First the learned potential PET-MAD-S 1.6 quenched them from the melt at about 70 K/ps, with springs to keep hot anions from pairing. r²SCAN then aged each by keeping whichever of over 100 local disturbances lowered it, and r²SCAN+rVV10 relaxed it to zero stress. Plain r²SCAN then relaxed its atoms once more. Each site is a random Hf atom of a cell. The film only relaxes about the defect, and isn't melted or annealed with it, so an impurity that was there during growth may be bonded otherwise. Our plane-wave PAW DFT code relaxed each charge at fixed volume and spin, first in r²SCAN (500 eV) from distorted starts and from the neighbouring charges' structures, and then in HSE06 (450 eV) from the best of those, and at some sites also from the bond that two holes make in the cell with nothing added, at Γ. Spin–orbit coupling and zero-point motion are left out. Charged cells have Kumagai and Oba's correction, and vertical levels that of Gake et al., both in our own code, with the film's dielectric constants from perturbation theory in r²SCAN, at Γ in one to three of its cells. A carrier that is trapped away from the defect gets a point charge of its own, even in a neutral cell. Where such a neutral has one pair and no spin, the defect's point charge is shifted by the dipole of the ions' moves. With a distant carrier the correction is rough, and can be off by more than the error stated below.", "known_error": "In our tests, mostly on vacancies, H and main-group guests in oxides and nitrides, a site's thermodynamic level in HSE06 moved by 0.05 eV in VASP at the same structures (root mean square), by 0.2 in a cell four times as large, and by 0.2 with 60% more starts, which moved a mean of six sites by 0.1. Most hardly moved, and a few by 1 eV or more. Those starts moved HSE06's vertical levels by 0.4 eV, and formation energies in both HSE06 and r²SCAN by 0.2, apart from two sites in Si₃N₄. Where we compared them, HSE06's gaps of such cells lay from about 1.5 eV under measured ones (SiO₂ and AlN) to about 1 over (Nb₂O₅), so whether a level near an edge is in a real film's gap isn't settled.", "check_against_measurements": "In HSE06, eleven vertical levels in amorphous oxides were 0.9 eV from measured absorption, photoemission and detrapping energies (root mean square), which misses our bar of 0.6, though an absorption also has the attraction that these leave out. The error in a change was 1.2 eV, against 2.1 for predicting none. HSE06's thermodynamic levels in two silicate glasses failed against redox potentials in melts: under 80% of pairs were in order, and changes were worse than predicting none. A melt compensates each charge and these cells don't, and the errors follow the defect's charge, by about 1 eV for each unit.", "definitions": "A level is the Fermi level at which two relaxed charges are equal in energy, whatever barrier lies between them. A vertical level keeps the atoms of its first charge, and has no attraction between electron and hole. Each method's edges are its own highest filled and lowest empty levels of the same cell with nothing added. They can be tail states, and they and the film's own traps can lie on the miscoordinated atoms that a fast quench leaves. U is the level at which a charge gains an electron less that at which it loses one. It is given only at sites where every carrier is on or beside the defect, and the spin on the Mn changes in both steps with no bond between anions made or broken, so its mean needn't be the difference of the mean levels. A carrier counts as spread if under about half of it lies in a sphere of 15 atoms' volume. So small a cell can't hold a shallow, hydrogen-like state. A state with no unpaired electron is spin-restricted. Each method has its own state of each charge, which is the lowest that it found before any correction, except that one with a spread carrier has to be 0.7 eV lower to count, and one with a carrier trapped elsewhere 0.5 eV. Charges that weren't tried can be lower, as the film itself can trap further carriers. A bond is any contact within 0.45 Å of the covalent radii's sum that no third atom bridges at over 80°. But two cations, or two anions, that have two N or O neighbours in common count as bonded only if they share a filled orbital near the gap. Formation energies have the Fermi level at the method's own valence edge, and exchange atoms with δ-Mn and hcp Hf. They leave out what the glass itself gained, where undoing the defect shows a gain. If the Mn held all the change, its formal valence would be the charge plus 4. An atom's spin or share is that in its Voronoi cell. Where a state lists contacts between the film's cations, two that have an N or O neighbour in common appear only if they share a filled orbital near the gap. A real bond can be missing from that list.", "charges_tried": ["+1", "0", "−1", "−2"], "site": "5 of 6", "place_angstrom": [5.07, 8.08, 0.46], "bonds_of_the_Hf_that_was_there_in_r2scan": "O at 1.99, O at 2.07, O at 2.08, O at 2.09, O at 2.15, O at 2.18, O at 2.71 Å", "the_host_cells_atoms_by_number_of_bonds_in_r2scan": {"Hf": {"5": 1, "6": 17, "7": 16, "8": 1, "9": 1}, "O": {"2": 2, "3": 48, "4": 22}}, "structure_before_relaxing_made_from_the_r2scan_host": {"lattice_angstrom": [[11.121, 0.202, -0.323], [0.203, 11.042, -0.149], [-0.323, -0.149, 10.817]], "positions_angstrom": {"Hf1": [4.98, 5.27, 3.17], "Hf2": [10.66, 5.91, 9.07], "Hf3": [10.78, 9.32, 4.62], "Hf4": [8.72, 0.39, 9.89], "Hf5": [2.32, 7.56, 9.04], "Hf6": [1.1, 0.61, 3.82], "Hf7": [5.89, 2.84, 9.09], "Hf8": [9.4, 3.11, 7.99], "Hf9": [2.0, 3.44, 8.98], "Hf10": [10.93, 4.09, 4.29], "Hf11": [3.6, 10.79, 1.56], "Hf12": [7.27, 9.58, 3.83], "Hf13": [7.41, 6.51, 8.43], "Hf14": [3.95, 2.83, 0.96], "Hf15": [3.06, 3.45, 5.33], "Hf16": [4.77, 7.04, 6.09], "Hf17": [9.9, 5.91, 1.85], "Hf18": [1.32, 6.04, 6.31], "Hf19": [1.15, 1.34, 0.29], "Hf20": [9.69, 2.65, 1.61], "Hf21": [2.74, 8.35, 3.7], "Hf22": [10.43, 8.99, 8.41], "Hf23": [6.66, 0.23, 1.15], "Hf24": [2.11, 5.66, 0.87], "Hf25": [8.87, 1.4, 5.24], "Hf26": [3.83, 10.67, 5.91], "Hf27": [0.79, 0.04, 7.75], "Hf28": [7.2, 9.42, 6.94], "Hf29": [5.41, 1.33, 4.02], "Hf30": [8.52, 8.48, 0.38], "Hf31": [6.93, 5.32, 0.62], "Hf32": [4.43, 10.72, 9.2], "Hf33": [6.43, 3.91, 5.71], "Hf34": [0.59, 8.79, 1.26], "Hf35": [8.18, 6.65, 5.09], "O36": [8.67, 4.35, 1.07], "O37": [10.14, 7.97, 1.64], "O38": [5.57, 1.1, 10.1], "O39": [9.6, 5.77, 3.84], "O40": [1.12, 7.64, 5.08], "O41": [0.56, 7.69, 10.29], "O42": [5.56, 6.47, 1.66], "O43": [5.19, 10.17, 0.38], "O44": [9.01, 8.42, 4.2], "O45": [1.25, 2.38, 4.8], "O46": [3.94, 3.25, 9.78], "O47": [5.96, 7.8, 7.59], "O48": [0.91, 9.47, 3.23], "O49": [6.46, 4.76, 9.46], "O50": [1.7, 5.43, 9.55], "O51": [2.92, 0.15, 7.9], "O52": [0.31, 6.98, 7.92], "O53": [10.58, -0.02, 9.11], "O54": [3.12, 10.57, 3.61], "O55": [3.07, 6.75, 7.3], "O56": [9.07, 7.45, 9.44], "O57": [3.5, 6.95, 0.02], "O58": [9.49, 2.67, 3.74], "O59": [3.82, 1.52, 5.39], "O60": [0.0, 3.83, 8.78], "O61": [4.81, 3.33, 3.99], "O62": [5.56, 10.47, 4.6], "O63": [1.73, 7.18, 2.15], "O64": [0.06, 5.55, 0.54], "O65": [4.97, 1.23, 2.02], "O66": [7.13, 9.21, 1.81], "O67": [4.55, 5.03, 5.66], "O68": [10.21, 1.58, 6.78], "O69": [8.44, 3.38, 6.28], "O70": [6.57, 8.01, 5.03], "O71": [6.51, 7.24, 10.26], "O72": [10.36, 2.31, -0.39], "O73": [5.53, 10.49, 7.42], "O74": [10.8, 5.14, 6.0], "O75": [7.87, 2.03, 8.84], "O76": [2.0, 3.34, 0.27], "O77": [7.16, 0.42, 3.14], "O78": [8.53, 7.67, 6.91], "O79": [7.39, 10.06, 10.35], "O80": [1.75, 4.89, 4.66], "O81": [3.7, 8.69, 5.56], "O82": [8.36, -1.0, 8.35], "O83": [6.99, 5.67, 6.59], "O84": [2.42, 1.56, 2.18], "O85": [3.38, 4.58, 2.01], "O86": [4.05, 6.82, 4.01], "O87": [1.18, 1.61, 9.02], "O88": [6.84, 5.29, 4.09], "O89": [5.77, 3.83, 1.31], "O90": [3.92, 8.78, 2.04], "O91": [2.39, 3.99, 7.09], "O92": [8.87, 5.04, 8.53], "O93": [8.27, 1.39, 0.86], "O94": [10.12, 9.84, -0.04], "O95": [8.08, 10.58, 5.48], "O96": [11.11, 1.24, 1.8], "O97": [1.44, 9.28, 8.47], "O98": [1.82, 10.35, 0.72], "O99": [5.49, 3.0, 7.24], "O100": [10.67, 9.74, 6.53], "O101": [1.69, 10.79, 5.66], "O102": [6.91, 2.06, 5.01], "O103": [10.45, 11.26, 4.11], "O104": [3.31, 0.96, -0.1], "O105": [8.13, 6.72, 1.45], "O106": [3.96, 8.71, 9.39], "O107": [11.02, 4.19, 2.27], "Mn108": [5.07, 8.08, 0.46]}}, "gap_in_hse06_ev": 5.72, "gap_in_r2scan_ev": 4.56, "levels": [{"charges": "+1/0", "above_valence_edge_in_hse06_ev": 1.56, "below_conduction_edge_in_hse06_ev": 4.16, "above_valence_edge_in_r2scan_ev": 0.01}, {"charges": "0/−1", "above_valence_edge_in_hse06_ev": 1.54, "below_conduction_edge_in_hse06_ev": 4.18, "above_valence_edge_in_r2scan_ev": 1.4}, {"charges": "−1/−2", "above_valence_edge_in_hse06_ev": 2.81, "below_conduction_edge_in_hse06_ev": 2.91, "above_valence_edge_in_r2scan_ev": 2.39}, {"charges": "+1/−1", "above_valence_edge_in_hse06_ev": 1.55, "below_conduction_edge_in_hse06_ev": 4.17, "above_valence_edge_in_r2scan_ev": 0.7}], "vertical_levels": [{"from_charge": "+1", "to_charge": "0", "above_valence_edge_in_hse06_ev": 4.15, "below_conduction_edge_in_hse06_ev": 1.57}, {"from_charge": "0", "to_charge": "−1", "above_valence_edge_in_hse06_ev": 3.2, "below_conduction_edge_in_hse06_ev": 2.52}, {"from_charge": "−1", "to_charge": "0", "above_valence_edge_in_hse06_ev": 0.34, "below_conduction_edge_in_hse06_ev": 5.38}, {"from_charge": "−1", "to_charge": "−2", "above_valence_edge_in_hse06_ev": 4.51, "below_conduction_edge_in_hse06_ev": 1.21}, {"from_charge": "−2", "to_charge": "−1", "above_valence_edge_in_hse06_ev": 1.21, "below_conduction_edge_in_hse06_ev": 4.51}], "u_by_charge_in_hse06_ev": {"−1": 1.27}, "states_in_hse06": [{"charge": "+1", "unpaired_electrons": 4, "carriers": "on or beside the defect", "lowest_of_the_charges_tried_at_fermi_levels": "below 1.55 eV", "formation_energy_in_r2scan_ev": 6.39, "correction_included_in_hse06_ev": -0.14, "bonds_of_the_added_Mn": "O at 1.85, O at 1.88, O at 1.96, O at 2.04, O at 2.20, O at 2.31 Å", "new_bonds_between_anions": ["O57–O106 at 1.44 Å"], "atoms_with_most_spin": [{"atom": "Mn108", "spin": 3.73}], "other_minima": [{"uncorrected_energy_over_this_in_hse06_ev": -0.08, "unpaired_electrons": 4, "carriers": "some trapped elsewhere in the film"}, {"uncorrected_energy_over_this_in_hse06_ev": 0.5, "unpaired_electrons": 4, "carriers": "some trapped elsewhere in the film"}, {"uncorrected_energy_over_this_in_hse06_ev": 1.12, "unpaired_electrons": 2}, {"uncorrected_energy_over_this_in_hse06_ev": 1.13, "unpaired_electrons": 4}], "unpaired_electrons_tried_in_either_method": [0, 2, 4], "starts": {"HSE06": 6, "r²SCAN": 18}, "largest_force_ev_per_angstrom": 0.036, "relaxed_positions_of_atoms_that_moved_over_0.15_angstrom": {"Hf5": [2.15, 7.53, 8.96], "Hf17": [9.72, 5.98, 1.98], "Hf24": [1.63, 5.17, 1.27], "O36": [8.6, 4.38, 1.2], "O42": [5.35, 6.44, 1.55], "O43": [5.21, 10.02, 0.31], "O50": [1.75, 5.47, 10.03], "O57": [4.18, 7.82, -0.75], "O64": [-0.27, 5.6, 0.58], "O74": [10.91, 4.94, 6.02], "O76": [1.93, 3.21, 0.35], "O85": [3.3, 4.4, 2.13], "O105": [7.97, 6.78, 1.61], "O106": [3.82, 8.75, 9.11], "O107": [11.22, 4.38, 2.22], "Mn108": [5.35, 8.16, 0.89]}}, {"charge": "0", "unpaired_electrons": 3, "carriers": "on or beside the defect", "formation_energy_in_r2scan_ev": 6.4, "bonds_of_the_added_Mn": "O at 1.78, O at 1.81, O at 1.84, O at 1.93, O at 2.21, O at 2.34 Å", "atoms_with_most_spin": [{"atom": "Mn108", "spin": 2.94}], "other_minima": [{"uncorrected_energy_over_this_in_hse06_ev": 0.14, "unpaired_electrons": 3, "carriers": "some trapped elsewhere in the film"}], "unpaired_electrons_tried_in_either_method": [1, 3], "starts": {"HSE06": 3, "r²SCAN": 12}, "largest_force_ev_per_angstrom": 0.02, "relaxed_positions_of_atoms_that_moved_over_0.15_angstrom": {"Hf5": [2.46, 7.68, 8.97], "Hf8": [9.55, 3.1, 8.11], "Hf14": [3.84, 2.91, 1.18], "Hf24": [2.26, 6.01, 0.8], "Hf33": [6.54, 3.9, 5.88], "O41": [0.7, 7.67, 10.35], "O43": [5.12, 9.95, 0.24], "O46": [4.02, 3.2, 9.92], "O50": [1.94, 5.52, 9.59], "O51": [2.92, 0.3, 7.81], "O57": [3.76, 7.38, 0.05], "O60": [0.13, 3.92, 8.87], "O61": [4.34, 3.21, 3.51], "O63": [1.85, 7.4, 2.17], "O64": [0.22, 5.62, 0.62], "O66": [6.97, 9.12, 1.78], "O67": [4.62, 4.84, 5.48], "O69": [8.43, 3.28, 6.41], "O85": [3.35, 4.82, 1.87], "O89": [5.76, 3.97, 1.45], "O90": [4.19, 8.83, 2.2], "O102": [6.88, 2.26, 4.77], "O106": [3.95, 8.87, 8.84], "Mn108": [5.2, 8.14, 0.91]}}, {"charge": "−1", "unpaired_electrons": 4, "carriers": "on or beside the defect", "lowest_of_the_charges_tried_at_fermi_levels": "above 1.55 eV and below 2.81 eV", "formation_energy_in_r2scan_ev": 7.8, "correction_included_in_hse06_ev": 0.27, "bonds_of_the_added_Mn": "O at 1.80, O at 1.96, O at 2.00, O at 2.04, O at 2.06 Å", "atoms_with_most_spin": [{"atom": "Mn108", "spin": 3.75}], "unpaired_electrons_tried_in_either_method": [0, 2, 4], "starts": {"HSE06": 1, "r²SCAN": 13}, "largest_force_ev_per_angstrom": 0.039, "relaxed_positions_of_atoms_that_moved_over_0.15_angstrom": {"Hf1": [5.01, 5.32, 3.03], "Hf31": [6.89, 5.48, 0.55], "O42": [5.51, 6.6, 1.58], "O43": [5.24, 10.03, 0.51], "O66": [7.44, 9.36, 1.88], "O71": [6.69, 7.18, 10.18], "O90": [3.62, 8.76, 1.97], "Mn108": [4.74, 8.1, 0.4]}}, {"charge": "−2", "unpaired_electrons": 5, "carriers": "on or beside the defect", "lowest_of_the_charges_tried_at_fermi_levels": "above 2.81 eV", "formation_energy_in_r2scan_ev": 10.19, "correction_included_in_hse06_ev": 0.72, "bonds_of_the_added_Mn": "O at 2.02, O at 2.10, O at 2.15, O at 2.18, O at 2.31, O at 2.40 Å", "atoms_with_most_spin": [{"atom": "Mn108", "spin": 4.62}], "other_minima": [{"uncorrected_energy_over_this_in_hse06_ev": 0.07, "unpaired_electrons": 5}], "unpaired_electrons_tried_in_either_method": [1, 3, 5], "starts": {"HSE06": 2, "r²SCAN": 13}, "largest_force_ev_per_angstrom": 0.017, "relaxed_positions_of_atoms_that_moved_over_0.15_angstrom": {"Hf7": [5.9, 2.87, 9.25], "Hf14": [4.0, 2.76, 0.83], "O42": [5.59, 6.29, 1.67], "O46": [3.87, 3.11, 9.62], "O66": [7.32, 9.3, 1.86], "O71": [6.67, 7.19, 10.24], "O85": [3.53, 4.53, 1.92], "O89": [5.9, 3.62, 0.69], "O106": [3.92, 8.76, 9.26]}}]}